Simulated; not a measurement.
{"material": "Cr(110) on KMgF₃(110) (cubic perovskite structure)", "family": "metal films on oxides and halides", "design": {"metal": "Cr(110)", "substrate": "KMgF3(110)"}, "interface": "Cr(110) on KMgF₃(110) (cubic perovskite structure)", "metal_structure": "bcc", "model": "A clean film on a clean face, at 0 K. It is strained to a common cell with at least six of its atoms to a layer, and never to a smaller one or a multiple of that, even where the two lattices match, so it usually meets the face at many different sites. The work of adhesion is the work to part them, or twice the metal's surface energy if that is less. The contact angle follows from it by the Young–Dupré equation.", "method": "r²SCAN+rVV10 with PAW at 450 eV, in our DFT code. The learned potential PET-MAD searched for the face's reconstruction and the film's placing, and DFT relaxed the lowest that it found, with the ceramic's lower half held and the film's outer layers rigid. There is no dipole correction. Each material's crystal and surface energy, and an insulator's band edges, were calculated once beforehand, and aren't among this design's timed runs.", "check_against_measurements": {"summary": "The work of adhesion was compared with published wetting, mostly read at second hand (Harding 1970, Ogino 1973, Li 1992, Gladkikh 2015, and others). Nearly all is of liquid drops, whose works were divided by 0.78, the median ratio of the liquids' measured tensions to the calculated surface energies. On 46 pairs, changes were 0.73 J/m² off, against 0.84 for predicting none, but changes of substrate alone were no better than predicting none, and Fe, Co and Ni on silica came out about 1 J/m² too low. So the least change is supported only for a change of metal. A single contact angle, fitted to all pairs, does better, at 0.60. Pairs that reacted in the laboratory were left out, though some are allowed here, such as Ti on MgO. The angle was not scored, and the height and the barrier are unchecked. Three pairs that were found later, on Y₂O₃ and BaTiO₃, were missed by 0.4 to 0.6 J/m², and leave those figures nearly as they are. Only 16 of the listed crystals were compared, so the rest are unchecked, as are films of Sb, Bi and compounds.", "properties": {"work of adhesion": {"bar": "missed, with an error in a change of 0.73 J/m² where at most 0.45 was allowed, and 73% of signs right where 80% were needed", "least_change_taken_as_resolved": "0.8 J/m²"}}, "failed": {"a work of adhesion's change between two substrates": "an error in a change of 0.68 J/m², against a bar of 0.45 and 0.60 for predicting no change"}}, "known_limit": "The work to part is the strained film's, while the metal's surface energy is the unstrained one. The contact angle, the cap on the work of adhesion and any interface energy therefore mix the two, and may be biased where the strain changes the film's area by over 5%, as it does in this cell. The size of that bias wasn't calculated.", "warnings": ["This face is polar, so half of its outermost plane was moved to the slab's other side. A real one may be compensated otherwise.", "This method makes chromium far too magnetic, with 2.4 to 2.8 μB inside test films and a lattice constant of 2.945 Å in our DFT code, and 2.7 μB and 2.950 Å for the crystal in VASP, against a measured 0.62 μB and 2.884 Å (as quoted by Harris-Lee et al. 2021, arXiv:2103.02532). Held nonmagnetic, in cells of other strains, its surface energy was a quarter higher, and its work to part about 0.1 J/m² higher on three oxides and 1.0 higher on one nitride. So its values needn't be real chromium's.", "The pair was screened for reactions by a potential with no spin, which can miss this metal's."], "caution": "Some of these results are doubtful; see the notes after them.", "work_of_adhesion_J_per_m2": 0.94, "work_to_part_J_per_m2": 0.94, "work_to_part_before_sides_relax_J_per_m2": 1.19, "work_to_part_by_PET_MAD_J_per_m2": 0.77, "given_back_as_sides_relax_J_per_m2": {"film": 0.08, "ceramic": 0.17}, "contact_angle_degrees": 135, "metal_surface_energy_J_per_m2": 3.13, "ceramic_surface_energy_mean_of_both_faces_J_per_m2": 0.98, "first_layer_above_highest_ceramic_atom_angstrom": 1.86, "first_layer_to_nearest_ceramic_atom": {"Cr–F": {"least_angstrom": 1.98, "mean_angstrom": 2.8, "film_atoms": 12, "film_atoms_near_the_least": 4, "near_means_within_angstrom": 0.35}, "Cr–K": {"least_angstrom": 3.39, "mean_angstrom": 3.81, "film_atoms": 12, "film_atoms_near_the_least": 5, "near_means_within_angstrom": 0.35}, "Cr–Mg": {"least_angstrom": 3.29, "mean_angstrom": 3.77, "film_atoms": 12, "film_atoms_near_the_least": 5, "near_means_within_angstrom": 0.35}}, "in_the_top_angstrom_of_a_cell_of_the_bare_face": "1 F and 1 K", "area_angstrom2": 66.6, "film_principal_strains": [-0.0487, -0.0487], "angle_as_laid_between_film_shortest_in_plane_bond_and_face_shortest_repeat_degrees": 35.3, "k_mesh": [4, 3, 1], "electron_barrier_with_HSE06_edges_eV": 3.2, "ceramic_HSE06_gap_on_its_mesh_eV": 9.72, "barrier_range_over_the_middle_atoms_eV": 0.32, "barrier_definition": "The bulk's HSE06 conduction edge, lined up on the electrostatic potential at the slab's middle atoms, less the slab's r²SCAN+rVV10 Fermi level. The range is the span of those atoms' line-ups. That span is between single sites of a thin, relaxed slab, and isn't the mean's error. In 173 test designs the innermost atoms alone moved the mean by at most about 0.25 eV.", "bulk_HSE06_and_r2SCAN_edges_seconds_on_16_CPUs": 21, "crystals": ["KMgF₃ is indexed in Pm-3m, with a = 3.962 Å, as DFT relaxed it. It started from the Crystallography Open Database's entry 9006966, which PET-MAD relaxed first."], "structure_relaxed_by_PET_MAD": {"cell_angstrom": [[-5.603, 3.962, 0.0], [-5.603, -7.924, 0.0], [0.0, 0.0, 27.029]], "elements": ["F", "F", "F", "K", "K", "K", "Mg", "Mg", "Mg", "F", "F", "F", "F", "F", "F", "F", "F", "F", "K", "K", "K", "Mg", "Mg", "Mg", "F", "F", "F", "F", "F", "F", "F", "F", "F", "K", "K", "K", "Mg", "Mg", "Mg", "F", "F", "F", "F", "F", "F", "Cr", "Cr", "Cr", "Cr", "Cr", "Cr", "Cr", "Cr", "Cr", "Cr", "Cr", "Cr", "Cr", "Cr", "Cr", "Cr", "Cr", "Cr", "Cr", "Cr", "Cr", "Cr", "Cr", "Cr", "Cr", "Cr", "Cr", "Cr", "Cr", "Cr", "Cr", "Cr", "Cr", "Cr", "Cr", "Cr", "Cr", "Cr", "Cr", "Cr", "Cr", "Cr", "Cr", "Cr", "Cr", "Cr", "Cr", "Cr"], "positions_angstrom": [[-6.983, -1.983, 5.5], [-6.983, -5.945, 5.5], [-6.983, 1.979, 5.5], [-5.723, -3.965, 6.448], [-0.12, -0.002, 6.448], [-5.723, -0.002, 6.448], [-8.352, -1.982, 6.76], [-8.352, -5.945, 6.76], [-2.749, -1.982, 6.76], [-8.596, -3.963, 6.668], [-2.992, -0.001, 6.668], [-2.992, -3.963, 6.668], [-7.162, -1.981, 8.272], [-7.162, -5.944, 8.272], [-1.559, -1.981, 8.272], [-4.391, -5.944, 7.838], [-4.391, 1.98, 7.838], [-4.391, -1.982, 7.838], [-8.405, -3.962, 9.455], [-2.802, -0.0, 9.455], [-2.802, -3.962, 9.455], [-5.603, -1.981, 9.455], [-5.603, -5.943, 9.455], [-5.603, 1.981, 9.455], [-5.603, -3.962, 9.455], [0.0, 0.0, 9.455], [-5.603, 0.0, 9.455], [-9.738, -1.987, 10.831], [-4.104, 1.991, 10.76], [-4.078, -1.977, 10.73], [-6.866, -2.0, 11.05], [-6.899, -5.946, 11.044], [-6.863, 1.997, 11.069], [-5.57, -4.019, 12.24], [-11.144, -3.935, 12.21], [-5.539, -0.002, 12.227], [-8.379, -1.973, 12.287], [-2.83, 1.983, 12.28], [-2.812, -1.983, 12.271], [-8.35, -3.946, 12.273], [-2.785, -0.001, 12.259], [-8.33, -0.005, 12.215], [-4.43, -2.077, 13.317], [-4.213, -5.874, 13.636], [-4.376, 2.048, 13.424], [-7.688, 1.031, 15.519], [-10.542, -2.875, 15.41], [-6.73, -1.555, 15.507], [-14.125, -4.212, 15.495], [-9.452, -5.554, 15.326], [-11.42, -0.221, 15.587], [-9.984, 1.746, 15.261], [-12.798, -2.235, 15.501], [-8.941, -0.949, 15.378], [-5.359, 0.392, 15.569], [-11.854, -4.834, 15.527], [-8.064, -3.615, 15.492], [-9.506, 0.395, 17.426], [-12.307, -3.568, 17.45], [-8.596, -2.246, 17.396], [-10.432, 3.042, 17.412], [-11.352, -6.194, 17.41], [-13.271, -0.926, 17.456], [-8.14, 2.365, 17.42], [-10.882, -1.588, 17.399], [-7.195, -0.266, 17.463], [-14.647, -2.893, 17.426], [-9.964, -4.218, 17.403], [-11.818, 1.067, 17.424], [-7.643, 1.054, 19.446], [-10.444, -2.908, 19.446], [-6.709, -1.588, 19.446], [-14.18, -4.229, 19.446], [-9.511, -5.55, 19.446], [-11.378, -0.267, 19.446], [-9.978, 1.714, 19.446], [-12.779, -2.248, 19.446], [-9.044, -0.927, 19.446], [-5.308, 0.394, 19.446], [-11.845, -4.889, 19.446], [-8.11, -3.569, 19.446], [-9.511, 0.394, 21.529], [-12.312, -3.569, 21.529], [-8.577, -2.248, 21.529], [-10.444, 3.035, 21.529], [-11.378, -6.21, 21.529], [-13.246, -0.927, 21.529], [-8.11, 2.375, 21.529], [-10.912, -1.588, 21.529], [-7.176, -0.267, 21.529], [-14.647, -2.908, 21.529], [-9.978, -4.229, 21.529], [-11.845, 1.054, 21.529]]}, "structure_relaxed_by_DFT": {"cell_angstrom": [[-5.603, 3.962, 0.0], [-5.603, -7.924, 0.0], [0.0, 0.0, 27.029]], "elements": ["F", "F", "F", "K", "K", "K", "Mg", "Mg", "Mg", "F", "F", "F", "F", "F", "F", "F", "F", "F", "K", "K", "K", "Mg", "Mg", "Mg", "F", "F", "F", "F", "F", "F", "F", "F", "F", "K", "K", "K", "Mg", "Mg", "Mg", "F", "F", "F", "F", "F", "F", "Cr", "Cr", "Cr", "Cr", "Cr", "Cr", "Cr", "Cr", "Cr", "Cr", "Cr", "Cr", "Cr", "Cr", "Cr", "Cr", "Cr", "Cr", "Cr", "Cr", "Cr", "Cr", "Cr", "Cr", "Cr", "Cr", "Cr", "Cr", "Cr", "Cr", "Cr", "Cr", "Cr", "Cr", "Cr", "Cr", "Cr", "Cr", "Cr", "Cr", "Cr", "Cr", "Cr", "Cr", "Cr", "Cr", "Cr", "Cr"], "positions_angstrom": [[-6.983, -1.983, 5.5], [-6.983, -5.945, 5.5], [-6.983, 1.979, 5.5], [-5.723, -3.965, 6.448], [-0.12, -0.002, 6.448], [-5.723, -0.002, 6.448], [-8.352, -1.982, 6.76], [-8.352, -5.945, 6.76], [-2.749, -1.982, 6.76], [-8.596, -3.963, 6.668], [-2.992, -0.001, 6.668], [-2.992, -3.963, 6.668], [-7.162, -1.981, 8.272], [-7.162, -5.944, 8.272], [-1.559, -1.981, 8.272], [-4.391, -5.944, 7.838], [-4.391, 1.98, 7.838], [-4.391, -1.982, 7.838], [-8.405, -3.962, 9.455], [-2.802, 0.0, 9.455], [-2.802, -3.962, 9.455], [-5.603, -1.981, 9.455], [-5.603, -5.943, 9.455], [-5.603, 1.981, 9.455], [-5.603, -3.962, 9.455], [0.0, 0.0, 9.455], [-5.603, 0.0, 9.455], [-9.723, -1.991, 10.78], [-4.09, 1.984, 10.723], [-4.062, -1.98, 10.673], [-6.857, -2.007, 11.028], [-6.884, -5.949, 11.029], [-6.856, 1.992, 11.029], [-5.559, -4.016, 12.223], [-11.156, -3.948, 12.222], [-5.558, -0.005, 12.207], [-8.383, -1.984, 12.257], [-2.828, 1.975, 12.262], [-2.811, -1.992, 12.224], [-8.376, -3.956, 12.187], [-2.77, -0.006, 12.189], [-8.349, -0.015, 12.126], [-4.408, -2.035, 13.291], [-4.197, -5.877, 13.632], [-4.386, 1.984, 13.431], [-7.693, 1.111, 15.525], [-10.526, -2.834, 15.428], [-6.727, -1.538, 15.532], [-14.198, -4.182, 15.541], [-9.5, -5.496, 15.339], [-11.411, -0.2, 15.614], [-10.019, 1.775, 15.266], [-12.816, -2.19, 15.533], [-9.022, -0.887, 15.397], [-5.365, 0.454, 15.562], [-11.876, -4.837, 15.559], [-8.129, -3.532, 15.549], [-9.533, 0.444, 17.625], [-12.326, -3.518, 17.636], [-8.614, -2.198, 17.618], [-10.473, 3.085, 17.626], [-11.398, -6.157, 17.635], [-13.301, -0.883, 17.639], [-8.163, 2.418, 17.625], [-10.931, -1.538, 17.631], [-7.22, -0.219, 17.629], [-14.675, -2.854, 17.629], [-10.006, -4.178, 17.622], [-11.854, 1.112, 17.636], [-7.672, 1.103, 19.756], [-10.474, -2.859, 19.756], [-6.738, -1.538, 19.756], [-14.21, -4.18, 19.756], [-9.54, -5.5, 19.756], [-11.408, -0.218, 19.756], [-10.007, 1.764, 19.756], [-12.809, -2.199, 19.756], [-9.073, -0.878, 19.756], [-5.338, 0.443, 19.756], [-11.875, -4.84, 19.756], [-8.139, -3.519, 19.756], [-9.54, 0.443, 21.838], [-12.342, -3.519, 21.838], [-8.606, -2.199, 21.838], [-10.474, 3.084, 21.838], [-11.408, -6.161, 21.838], [-13.276, -0.878, 21.838], [-8.139, 2.424, 21.838], [-10.941, -1.538, 21.838], [-7.206, -0.218, 21.838], [-14.676, -2.859, 21.838], [-10.007, -4.18, 21.838], [-11.875, 1.103, 21.838]]}, "notes_on_the_results": {"warnings": ["The ceramic's top, from which the height is taken, is at its highest F, and 0.22 Å above the bare face's. Of the atoms in its outer 1 Å, 1 of 3 F has risen by 0.22 Å, 1 of 3 F has sunk by 0.12 Å and 3 of 3 K have sunk by 0.24 to 0.25 Å. The rest have kept their heights within 0.1 Å."]}, "run_times": ["search of a film's placings with PET-MAD (93 atoms): 72 s on 16 vCPUs (AMD EPYC).", "r²SCAN+rVV10 relaxation of a slab in our DFT code, 7 runs (45 to 93 atoms): 26 to 608 s each on 16 vCPUs (AMD EPYC).", "r²SCAN+rVV10 levels of a slab in our DFT code (93 atoms): 121 s on 16 vCPUs (AMD EPYC)."]}